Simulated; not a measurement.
{"formula": "Cu2HgS", "space_group": "I-42d", "property": "electric field gradients and quadrupole couplings", "method": {"name": "r²SCAN", "program": "dft", "known_error": "These runs use's own PAW data, which differ from the ground state's."}, "notes": ["The gradients are for atoms at rest. Vzz is the tensor's principal value of largest size. A coupling is the size of eQVzz/h, for the isotope's tabulated quadrupole moment Q (Stone, IAEA, INDC(NDS)-0833, 2021).", "Spin–orbit coupling is left out, which can move the gradients at and beside Hg. In our tests it moved some heavy elements' by next to nothing, and Bi's in Bi₂Se₃ by over half.", "We haven't compared a gradient at Hg with measurement, so the known error doesn't cover it.", "The remaining notes are on the crystal's structure and ground state.", "r²SCAN puts Cu's and Ag's filled d levels too high, so such a compound's gap is typically 0.6 to 1.1 eV too narrow, and can close."], "values": {"sites": {"Cu": {"Vzz_1e21_V_per_m2": -8.03, "asymmetry": 0.27, "isotope": "63Cu", "quadrupole_coupling_size_MHz": 42.7, "highest_NQR_line_MHz": 21.6}, "Hg": {"Vzz_1e21_V_per_m2": 3.39, "asymmetry": 0.0, "Vzz_axis": "along c", "isotope": "201Hg", "quadrupole_coupling_size_MHz": 31.7, "highest_NQR_line_MHz": 15.9}, "S": {"Vzz_1e21_V_per_m2": 2.73, "asymmetry": 0.0, "isotope": "33S", "quadrupole_coupling_size_MHz": 4.58, "highest_NQR_line_MHz": 2.29}}}, "structure": {"cell": {"a": 5.258, "c": 12.357}, "sites": [["Cu", "8d", 0.3635, 0.25, 0.125], ["Hg", "4a", 0, 0, 0], ["S", "4b", 0, 0, 0.5]], "relaxed_in": "r²SCAN", "starting_structure": "a calculated one from the Alexandria database"}, "ground_state": {"method": "r²SCAN", "program": "dft", "energy_above_hull_meV_per_atom": 74, "magnetic_order": "none"}, "run_times": {"this_property": ["r²SCAN single point with electric field gradients (8 atoms, 200 k-points): 7 s on 4 vCPUs (Intel Xeon)."]}}